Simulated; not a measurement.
{"formula": "Sc3CoC4", "space_group": "Immm", "property": "surface energy and work function", "of": {"face": "(0 0 1)", "termination": "Sc, with 2 C at 0.77 Å beneath it as cut"}, "method": {"name": "r²SCAN on a slab", "program": "dft", "known_error": "In our r²SCAN tests on four faces of Fe and Ni, work functions were 0.25 to 1.0 eV too low, and Fe's mean surface energy matched measurement; other magnets' are untested."}, "notes": ["Those differ slightly, which adds to the error of any difference between the runs, and can by itself fail a check.", "The slab was started in the crystal's magnetic order, and no other was tried at the face.", "The surface stress is rough: in our test on one face of a metal, it went from 0.8 to 1.9 N/m with the mesh and the thickness.", "The moments are sizes, for each element's outermost atoms, however deep those lie. Each is within a sphere whose radius is about 0.4 of its atom's shortest bond, so a change in that bond at the face changes the value by that alone.", "The cut breaks 27.0 Sc–C (2.36 Å) and 27.0 Sc–Sc (3.13 Å) bonds per nm², for the two new faces together.", "The slab is bare and stoichiometric. A learned potential (PET-OMat) chose its cut and starting positions, from which r²SCAN relaxed it. A reconstruction may have been missed, and no other thickness was tried."], "caution": "The crystal's structure or ground state is in some doubt; see the notes after the results.", "values": {"surface_energy_J_per_m2": 1.96, "work_function_eV": 1.99, "tensile_surface_stress_averaged_over_directions_N_per_m": 2.0, "outer_atoms_move_out_from_slab_middle_A": {"Sc": -0.08}, "moment_within_spheres_of_topmost_atoms_μB": {"Co": 1.02}, "their_moment_within_spheres_in_the_crystal_μB": {"Co": 0.59}}, "structure": {"cell": {"a": 3.429, "b": 4.324, "c": 11.922}, "sites": [["Sc", "2a", 0, 0, 0], ["Sc", "4j", 0.5, 0, 0.3118], ["Co", "2c", 0.5, 0.5, 0], ["C", "8l", 0, 0.3324, 0.3764]], "relaxed_in": "r²SCAN", "starting_structure": "a measured one from the Crystallography Open Database", "slab": {"atoms": 32, "thickness_A": 11.9, "surface_cell": {"a": 5.52, "b": 5.52, "gamma": 103.2}}}, "ground_state": {"method": "r²SCAN", "program": "dft", "energy_above_hull_meV_per_atom": 0, "magnetic_order": "antiferromagnetic"}, "notes_on_the_results": {"notes": ["The remaining notes are on the crystal's structure and ground state.", "DFT often gives a metal weak moments that the real one lacks, so this one's may not be real."]}, "run_times": {"this_property": ["The learned potential PET-OMat, first guess at the structure, which DFT may not use (16 atoms): 7 s on 4 vCPUs (AMD EPYC).", "The learned potential PET-OMat, screening and relaxations of candidate slabs, 4 runs (at most 96 atoms): from 55 s (1 face) to 7.6 min (14 faces) on 16 vCPUs (AMD EPYC), summing to 12 min.", "r²SCAN relaxation in a fixed cell (32 atoms, 49 k-points, spin-polarised, cell with vacuum, 5 steps): 6 s on one H100 GPU.", "r²SCAN relaxation in a fixed cell, 4 runs (64 atoms, 30 k-points, spin-polarised, cell with vacuum): from 12 min (7 steps) to 15 min (6 steps) on 16 vCPUs (AMD EPYC), summing to 54 min.", "r²SCAN single point, 2 runs (spin-polarised): 6 s (32 atoms, 100 k-points, cell with vacuum) and 6 s (16 atoms, 1,100 k-points) on one H100 GPU.", "r²SCAN single point, 4 runs (spin-polarised): from 1.9 min (16 atoms, 1,260 k-points) to 14 min (64 atoms, 63 k-points, cell with vacuum) on 16 vCPUs (AMD EPYC), summing to 30 min.", "r²SCAN relaxation in a fixed cell, with its SCF unconverged (96 atoms, 20 k-points, spin-polarised, cell with vacuum): 27 min on 16 vCPUs (AMD EPYC).", "r²SCAN relaxation in a fixed cell (96 atoms, 20 k-points, spin-polarised, cell with vacuum, 6 steps): 15 min on one H100 GPU.", "r²SCAN single point, with its SCF unconverged (96 atoms, 35 k-points, spin-polarised, cell with vacuum): 61 min on 16 vCPUs (Intel Xeon).", "r²SCAN single point (96 atoms, 35 k-points, spin-polarised, cell with vacuum): 6.9 min on one H100 GPU.", "Together these used 49 vCPU-hours and 22 min of an H100.", "These runs were for 4 cuts of its faces together."]}}